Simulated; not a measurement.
{"formula": "Ba3Ir4Ga4", "space_group": "I-43m", "property": "orbital make-up of the electronic states", "method": {"name": "r²SCAN, with Löwdin's projections of the states", "program": "our DFT code", "known_error": "In our tests on 61 crystals, our DFT code and VASP agreed within 0.05 eV on a centre and 1 point on a share nine times in ten, but another choice of orbitals often changes a share by 10 to 60% of itself, and typically moves a centre by 0.1 eV, or by 0.3 for an early metal's d and 0.7 for a metal's p."}, "notes": ["Our DFT code projects the states on free atoms' orbitals, made orthogonal by Löwdin's method, and our own script averages over energy, so counts and shares are approximate.", "A shell's centre is the mean energy of the middle 80% of its filled states, over all its element's atoms, and its marks are the means around their 10% and 90% points. Its count includes its share of the bonds, so a formally empty shell has one too.", "Energies are from the Fermi level, and states are counted down to −12 eV, or −17 for Ba 5p, Ga 4s and Ga 4p. A shell may have gaps between its marks, so its centre is a mean and needn't be a level. Weight in a distant band can pull a mark far out, and the centre too.", "Densities of states are of both spins, and are converged to about 5%, except beside narrow peaks and in dips. Those at the Fermi level are averaged over about 0.1 eV, so beside a steep edge they take in its tail.", "The rest of the states lies in shells that aren't named, such as most elements' outer s, or in no orbital, as between the atoms. Most metals' empty p shells aren't projected on, so their neighbours' counts and shares take in part of that weight.", "The empty d shell of Ba is projected on for the shares, and not for the counts.", "The d shell of Ba is wide enough to take in part of the neighbours' states, so its weight at the Fermi level can be too high.", "These states are calculated without spin–orbit coupling, which would split Ba 5p and Ir 5d."], "caution": "The crystal's structure or ground state is in some doubt; see the notes after the results.", "structure": {"cell": {"a": 7.893}, "sites": [["Ba", "6b", 0, 0.5, 0.5], ["Ir", "8c", 0.1268, 0.1268, 0.1268], ["Ga", "8c", 0.3086, 0.3086, 0.3086]], "relaxed_in": "r²SCAN", "starting_structure": "a calculated one, made by putting other elements into a structure from the Materials Project or the Crystallography Open Database and relaxing it with the learned potential PET-OMat"}, "values": {"filled_shells": {"Ba 5p": {"electrons_per_atom": 5.9, "centre_eV": -13.47, "lower_mark_eV": -13.9, "upper_mark_eV": -12.2}, "Ir 5d": {"electrons_per_atom": 8.2, "centre_eV": -2.44, "lower_mark_eV": -4.7, "upper_mark_eV": -1.0}, "Ga 4s": {"electrons_per_atom": 1.4, "centre_eV": -6.44, "lower_mark_eV": -8.2, "upper_mark_eV": -2.4}, "Ga 4p": {"electrons_per_atom": 2.4, "centre_eV": -2.67, "lower_mark_eV": -7.3, "upper_mark_eV": -0.4}}, "states_at_the_fermi_level_per_eV_per_atom": 0.82, "mean_states_per_eV_per_atom_in_ranges_from_the_fermi_level": {"−1.5 to 0 eV": 0.74, "−0.3 to 0 eV": 0.83, "0 to 0.3 eV": 0.54, "0 to 1.5 eV": 0.37}, "shares_at_the_fermi_level_percent": {"Ir 5d": 41, "Ga 4p": 24, "Ba 5d": 19, "Ga 4s": 6, "the rest": 10}, "states_at_the_fermi_level_per_eV_per_atom_of_its_element": {"Ba 5d": 0.56, "Ir 5d": 0.93, "Ga 4s": 0.13, "Ga 4p": 0.55}}, "ground_state": {"method": "r²SCAN", "program": "our DFT code", "energy_above_hull_meV_per_atom": 54, "magnetic_order": "none"}, "notes_on_the_results": {"notes": ["Within 1.5 eV of the Fermi level the density of states, per eV and atom and averaged over about 0.1 eV, is highest (1.96) at −1.30 eV. It stays above half of that from −1.83 to −1.07 eV, which reaches beyond those 1.5 eV. Within 1.5 eV of the Fermi level it is lowest (0.040) at the upper end of that range.", "The remaining notes are on the crystal's structure and ground state.", "Spin–orbit coupling takes the ground state's density of states at the Fermi level from 0.82 to 0.60 per eV per atom. So large a change may come from a sharp peak, and is then unreliable."]}, "run_times": {"this_property": ["Our DFT code, r²SCAN single point with density of states, 2 runs (11 atoms, 7×7×7 k-mesh, 12×12×12 k-mesh for the density of states): 26 to 28 s each on 16 vCPUs (AMD EPYC).", "Of these, the runs added for the analysis of the shells (methods run: r²SCAN) used 6.9 vCPU-minutes.", "Of these, the runs added for the analysis of the Fermi level (methods run: r²SCAN) used 7.5 vCPU-minutes.", "A calculation may also rest on runs that weren't added for it."]}}